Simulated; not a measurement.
{"series": "dissociative adsorption, as the crystal changes (reaction: Ga(CH₃)₃(g) → Ga(CH₃)₂* + CH₃*; face: (11-20); cover of the other sites: none; site: two bonded surface atoms)", "what_changes": "the crystal", "about": "These values are gathered from the members' own records, and the series may have further members that aren't given here. A pair of members is compared in the methods that have both. The methods disagree on it if two put it in opposite orders, each by more than any stated margin, and it's otherwise too close to tell if one is within that margin. Signs are counted likewise. A percentage is null where the mean size is within the margin. Agreement between methods doesn't show that they're right.", "quantities": [{"quantity": "the largest rise on the whole way from the reactants to the products, any desorption included, in eV", "methods_and_checks": ["Plane-wave PAW DFT on slabs in the DFT code, with no zero-point terms. A learned potential proposed the structures, r²SCAN+rVV10 converged them, and any other method is a single point on those. This sort of step missed our check against measurements. Against 3 measured activation energies of hydrides' and HCl's sticking on Si(001) and Ge(001), with zero-point terms added and the lowest of our mechanisms for each, r²SCAN+rVV10 was off by 0.33 eV on average (98% of their mean size), and too low in each. On the same structures the error was 0.26 eV (77%) in HSE06-D3(BJ), 0.21 eV (62%) in rev-vdW-DF2, 0.19 eV (57%) in RPBE. An apparent activation energy of sticking is only a rough measure of the saddle's energy from the gas. RPBE has no dispersion term, so can put a state that dispersion binds, as it does a large adsorbed molecule, far too high. The methods' agreement is therefore also counted without it."], "members": [{"member": "AlN, at two bonded surface atoms (bare Al and bare N)", "note": "No saddle was found, and the barrier is unknown."}, {"member": "GaN, at two bonded surface atoms (bare Ga and bare N)", "note": "No saddle was found. Its own record lists a doubt.", "r²SCAN+rVV10": 0.0}, {"member": "InN, at two bonded surface atoms (bare In and bare N)", "note": "Its own record lists a doubt. In its lowest product a fragment is also bonded to a further atom of the surface, and other members may have missed such a form. Its reaction energy is for the product in which Ga(CH₃)₂ goes to the In atom and CH₃ to the N atom, and its other values are for a path on which Ga(CH₃)₂ goes to the N atom and CH₃ to the In atom.", "r²SCAN+rVV10": 0.17, "HSE06-D3(BJ)": 0.14, "rev-vdW-DF2": 0.15, "RPBE": 0.07, "ωB97M-V": 0.14}]}, {"quantity": "the adsorption energy, in eV", "methods_and_checks": ["Plane-wave PAW DFT on slabs in the DFT code, with no zero-point terms. A learned potential proposed the structures, r²SCAN+rVV10 converged them, and any other method is a single point on those. This sort of step missed our check against measurements. Against 3 measured activation energies of hydrides' and HCl's sticking on Si(001) and Ge(001), with zero-point terms added and the lowest of our mechanisms for each, r²SCAN+rVV10 was off by 0.33 eV on average (98% of their mean size), and too low in each. On the same structures the error was 0.26 eV (77%) in HSE06-D3(BJ), 0.21 eV (62%) in rev-vdW-DF2, 0.19 eV (57%) in RPBE. An apparent activation energy of sticking is only a rough measure of the saddle's energy from the gas. RPBE has no dispersion term, so can put a state that dispersion binds, as it does a large adsorbed molecule, far too high. The methods' agreement is therefore also counted without it."], "members": [{"member": "AlN, at two bonded surface atoms (bare Al and bare N)", "r²SCAN+rVV10": -2.36, "HSE06-D3(BJ)": -2.57, "rev-vdW-DF2": -1.98, "RPBE": -0.78, "ωB97M-V": -2.32}, {"member": "InN, at two bonded surface atoms (bare In and bare N)", "note": "Its own record lists a doubt. In its lowest product a fragment is also bonded to a further atom of the surface, and other members may have missed such a form. Its reaction energy is for the product in which Ga(CH₃)₂ goes to the In atom and CH₃ to the N atom, and its other values are for a path on which Ga(CH₃)₂ goes to the N atom and CH₃ to the In atom.", "r²SCAN+rVV10": -1.99, "HSE06-D3(BJ)": -2.07, "rev-vdW-DF2": -1.51, "RPBE": -0.35, "ωB97M-V": -2.04}], "agreement": {"margin": 0.03, "all methods but RPBE": {"on_each_member's_sign": {"agree": 2, "disagree": 0}, "on_each_pair's_order": {"agree": 1, "disagree": 0}}, "all methods": {"on_each_member's_sign": {"agree": 2, "disagree": 0}, "on_each_pair's_order": {"agree": 1, "disagree": 0}}, "HSE06-D3(BJ) against r²SCAN+rVV10": {"on_each_member's_sign": {"agree": 2, "disagree": 0}, "on_each_pair's_order": {"agree": 1, "disagree": 0}, "mean_difference": -0.145, "mean_absolute_difference_as_percent_of_the_mean_size": 6.7, "mean_absolute_difference_in_changes_between_members_as_percent_of_their_mean_size": 35.1}, "rev-vdW-DF2 against r²SCAN+rVV10": {"on_each_member's_sign": {"agree": 2, "disagree": 0}, "on_each_pair's_order": {"agree": 1, "disagree": 0}, "mean_difference": 0.43, "mean_absolute_difference_as_percent_of_the_mean_size": 19.8, "mean_absolute_difference_in_changes_between_members_as_percent_of_their_mean_size": 27.0}, "ωB97M-V against r²SCAN+rVV10": {"on_each_member's_sign": {"agree": 2, "disagree": 0}, "on_each_pair's_order": {"agree": 1, "disagree": 0}, "mean_difference": -0.005, "mean_absolute_difference_as_percent_of_the_mean_size": 2.1, "mean_absolute_difference_in_changes_between_members_as_percent_of_their_mean_size": 24.3}, "RPBE against r²SCAN+rVV10": {"on_each_member's_sign": {"agree": 2, "disagree": 0}, "on_each_pair's_order": {"agree": 1, "disagree": 0}, "mean_difference": 1.61, "mean_absolute_difference_as_percent_of_the_mean_size": 74.0, "mean_absolute_difference_in_changes_between_members_as_percent_of_their_mean_size": 16.2}}}, {"quantity": "the reaction energy, in eV", "methods_and_checks": ["Plane-wave PAW DFT on slabs in the DFT code, with no zero-point terms. A learned potential proposed the structures, r²SCAN+rVV10 converged them, and any other method is a single point on those. This sort of step missed our check against measurements. Against 3 measured activation energies of hydrides' and HCl's sticking on Si(001) and Ge(001), with zero-point terms added and the lowest of our mechanisms for each, r²SCAN+rVV10 was off by 0.33 eV on average (98% of their mean size), and too low in each. On the same structures the error was 0.26 eV (77%) in HSE06-D3(BJ), 0.21 eV (62%) in rev-vdW-DF2, 0.19 eV (57%) in RPBE. An apparent activation energy of sticking is only a rough measure of the saddle's energy from the gas. RPBE has no dispersion term, so can put a state that dispersion binds, as it does a large adsorbed molecule, far too high. The methods' agreement is therefore also counted without it."], "members": [{"member": "AlN, at two bonded surface atoms (bare Al and bare N)", "r²SCAN+rVV10": -1.95, "HSE06-D3(BJ)": -2.19, "rev-vdW-DF2": -1.67, "RPBE": -0.44, "ωB97M-V": -2.0}, {"member": "GaN, at two bonded surface atoms (bare Ga and bare N)", "note": "Its own record lists a doubt.", "r²SCAN+rVV10": -2.1, "HSE06-D3(BJ)": -2.22, "rev-vdW-DF2": -1.8, "RPBE": -0.66, "ωB97M-V": -2.16}, {"member": "InN, at two bonded surface atoms (bare In and bare N)", "note": "Its own record lists a doubt. In its lowest product a fragment is also bonded to a further atom of the surface, and other members may have missed such a form. Its reaction energy is for the product in which Ga(CH₃)₂ goes to the In atom and CH₃ to the N atom, and its other values are for a path on which Ga(CH₃)₂ goes to the N atom and CH₃ to the In atom.", "r²SCAN+rVV10": -2.49, "HSE06-D3(BJ)": -2.63, "rev-vdW-DF2": -2.23, "RPBE": -0.95}], "agreement": {"margin": 0.03, "all methods but RPBE": {"on_each_member's_sign": {"agree": 3, "disagree": 0}, "on_each_pair's_order": {"agree": 2, "disagree": 0, "too_close_to_tell": 1}}, "all methods": {"on_each_member's_sign": {"agree": 3, "disagree": 0}, "on_each_pair's_order": {"agree": 2, "disagree": 0, "too_close_to_tell": 1}}, "HSE06-D3(BJ) against r²SCAN+rVV10": {"on_each_member's_sign": {"agree": 3, "disagree": 0}, "on_each_pair's_order": {"agree": 2, "disagree": 0, "too_close_to_tell": 1}, "mean_difference": -0.167, "mean_absolute_difference_as_percent_of_the_mean_size": 7.6, "mean_absolute_difference_in_changes_between_members_as_percent_of_their_mean_size": 22.2}, "rev-vdW-DF2 against r²SCAN+rVV10": {"on_each_member's_sign": {"agree": 3, "disagree": 0}, "on_each_pair's_order": {"agree": 3, "disagree": 0}, "mean_difference": 0.28, "mean_absolute_difference_as_percent_of_the_mean_size": 12.8, "mean_absolute_difference_in_changes_between_members_as_percent_of_their_mean_size": 7.4}, "ωB97M-V against r²SCAN+rVV10": {"on_each_member's_sign": {"agree": 2, "disagree": 0}, "on_each_pair's_order": {"agree": 1, "disagree": 0}, "mean_difference": -0.055, "mean_absolute_difference_as_percent_of_the_mean_size": 2.7, "mean_absolute_difference_in_changes_between_members_as_percent_of_their_mean_size": 6.7}, "RPBE against r²SCAN+rVV10": {"on_each_member's_sign": {"agree": 3, "disagree": 0}, "on_each_pair's_order": {"agree": 3, "disagree": 0}, "mean_difference": 1.5, "mean_absolute_difference_as_percent_of_the_mean_size": 68.7, "mean_absolute_difference_in_changes_between_members_as_percent_of_their_mean_size": 18.5}}}]}